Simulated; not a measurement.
{"formula": "LaNiCu", "space_group": "C2/m", "property": "optical response and colour of a metal", "method": {"name": "r²SCAN", "program": "dft", "known_error": "In our tests on 21 metals, its reflectance near 633 nm missed the measured one by 4 percentage points in the median, but by 19 to 28 in copper, TiN and AuAl₂, and in an earlier test by 38 in VN."}, "notes": ["The spectrum is that of independent particles, without local fields or spin–orbit coupling. The free electrons' damping isn't calculated, but taken as 0.1 eV. The transitions between bands are smeared by 0.1 eV, and their lifetimes, which would smooth peaks and dips, are left out.", "A reflectance is a flat surface's at normal incidence, and the colour is that of its mirror reflection in daylight. They and ε are means over polarisations. The film is free-standing and has that mean ε, and the sunlight is AM1.5G. The sphere is far smaller than the wavelength, and a value for a range is a mean over photon energy.", "r²SCAN puts the filled d bands of Cu too high, so any transitions from them begin too low, in a true metal by some tenths of an eV. r²SCAN misplaces the f levels of La, so the transitions from or to them are unreliable.", "The lowest plasmon is taken as the first energy at which ε₁ rises through zero with an ε₂ under 2, or under 5 if that zero is sharp. The strongest peak of energy loss can lie far higher. Over 8 eV ε₁ often grazes zero, so the plasmon can be many eV wide, and another zero could have counted. Its energy hasn't been tested against measurement."], "values": {"unscreened_plasma_energy_of_free_electrons_eV": 3.59, "least_unscreened_plasma_energy_over_polarisations_eV": 3.22, "polarisation_of_plasmon_and_onset": "in the direction in which the crystal conducts best", "lowest_plasmon_eV": 11.2, "interband_onset_eV": null, "reflectance_percent": {"450 nm": 52, "550 nm": 55, "633 nm": 56, "650 nm": 57}, "permittivity_at_633_nm": {"ε1": -1.1, "ε2": 21}, "interband_ε2": {"0.5 eV": 74, "0.75 eV": 49, "1 eV": 31, "1.25 eV": 28, "1.5 eV": 23, "2 eV": 20, "3 eV": 15, "5 eV": 6.8}, "plasmonic_quality_−ε1/ε2_at_633_nm": 0.05, "colour_CIELAB": {"L*": 79, "a*": 0, "b*": 2, "C*": 2}, "sunlight_absorbed_by_an_opaque_piece_percent": 41, "daylight_through_a_10_nm_film_percent": 23, "width_of_hyperbolic_range_eV": 0.0, "absorption_of_a_small_sphere_in_water_um2_per_um3": {"400 to 700 nm": 16, "700 to 1350 nm": 5.3}, "mean_interband_ε2_from_800_to_2500_nm": 39}, "structure": {"cell": {"a": 10.049, "b": 3.951, "c": 6.911, "beta": 123.72}, "sites": [["La", "4i", 0.064, 0, 0.2973], ["Ni", "4i", 0.3591, 0, 0.3238], ["Cu", "4i", 0.286, 0, 0.9158]], "relaxed_in": "r²SCAN", "starting_structure": "a calculated one from the Alexandria database"}, "ground_state": {"method": "r²SCAN", "program": "dft", "energy_above_hull_meV_per_atom": 15, "magnetic_order": "none"}, "notes_on_the_results": {"notes": ["The free electrons' plasma energy is 3.59 eV (4.1 along b, 3.4 perpendicular to the ab plane and 3.2 along a). The plasmon is given for light polarised in the direction in which the crystal conducts best. With the transitions between bands, the lowest plasmon lies at 11.20 eV, where that polarisation's ε₁ rises through zero and ε₂, with the free electrons' part, is 1.0.", "For light polarised in the direction in which the crystal conducts best, the ε₂ of the transitions between bands is already over 1 at 0.3 eV, the lowest energy that is looked at, so no onset is given. A clear window, in which it stays under 1 just above the plasmon, is looked for only where the plasmon lies under 5 eV.", "At 633 nm, by axis, ε is −6.1 + 19i along b, −1.9 + 18i nearly perpendicular to the ab plane and 4.7 + 24i at 7° from a. Depending on the polarisation, the reflectance runs from 54 to 60%, a contrast of 6 points.", "The absorption of a small sphere of it in water has no strong, clear peak between 0.5 and 5 eV, but rises to 79 μm² per μm³ by 5 eV. The sphere's plasmon needs ε₁ near −3.5 and a small ε₂.", "From 1.12 eV to 2.98 eV, ε₁ is negative for one polarisation and positive for another, and that is the widest of several such stretches. But to count as hyperbolic it has to be larger in size than ε₂ in both, and no such range is 0.05 eV wide. Within that stretch it comes nearest at 1.52 eV, where ε is −9.5 + 26i along b and 8.3 + 20i at 8° from a.", "The remaining notes are on the crystal's structure and ground state.", "Another structure of this formula, one built by analogy with a form of ThNiCu, in space group Pmma, lies 8 meV per atom below the crystal."]}, "run_times": {"this_property": ["r²SCAN single point with independent-particle optics (6 atoms, 540 k-points, 117 bands, k·p interpolation between the k-points): 4.5 min on 4 vCPUs (Intel Xeon)."]}}